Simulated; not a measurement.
{"formula": "CeSbTe", "space_group": "Pnma", "property": "a calculation that gave no result", "of": {"calculation": "magnetocrystalline anisotropy", "settings": {"functional": "r2SCAN", "self-consistent": false}}, "method": {"name": "magnetocrystalline anisotropy, for the crystal as relaxed in r²SCAN+rVV10", "program": "dft"}, "notes": ["The remaining notes are on the crystal's structure and ground state.", "r²SCAN leaves the 4f electron of trivalent Ce at the Fermi level, which can make an insulator a metal. A partly filled 4f shell has several states in r²SCAN, and a calculation can end in one that is up to 0.1 eV per atom above the lowest.", "r²SCAN+rVV10 can give a metal moments that are too large, or that the real one lacks, and can choose the wrong order."], "caution": "The crystal's structure or ground state is in some doubt; see the notes after the results.", "structure": {"cell": {"a": 18.861, "b": 4.367, "c": 4.367}, "sites": [["Ce", "4c", 0.1382, 0.25, 0.246], ["Sb", "4c", 0, 0.25, 0.7423], ["Te", "4c", 0.3142, 0.25, 0.2471]], "relaxed_in": "r²SCAN+rVV10", "starting_structure": "a measured one from the Crystallography Open Database"}, "ground_state": {"method": "r²SCAN+rVV10", "program": "dft", "energy_above_hull_meV_per_atom": 0, "magnetic_order": "ferromagnetic", "kind_of_order_is_decided_in_this_method": false}, "notes_on_the_results": {"notes": ["The anisotropy is not settled, since the spins' response to spin–orbit coupling could not be solved.", "The remaining notes are on the crystal's structure and ground state.", "The magnetic order is undecided, since the lowest states are too close to rank with confidence.", "A distortion to a lower symmetry shifts atoms by up to 0.03 Å, which is averaged out in the structure that is given."]}, "run_times": {"this_calculation": ["r²SCAN single point with force-theorem magnetic anisotropy, stopped by an error (24 atoms, 50 k-points, spin-polarised): 26 min on 16 vCPUs (AMD EPYC)."]}}